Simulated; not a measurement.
{"property": "core-level binding energies and their shifts (XPS)", "surface": "bare amorphous HfO₂", "species": "HfCl4 (hafnium tetrachloride), after a reaction on the surface. It is split into Cl3Hf (bonded to the surface's Hf and O) and Cl (bonded to the surface's Hf). Within the adsorbate 1 Hf–Cl bond opened.", "structure_from": "r²SCAN+rVV10 in our DFT code relaxed it, after a search with a learned potential. That search was for the whole adsorbate and met this product on the way, so other products may lie lower, and the barrier to it wasn't calculated. In that functional it lies at -3.98 eV from the clean slab and the free adsorbate.", "series": ["Core levels of the products of the adsorption of the compounds MCl4 on bare amorphous HfO₂, changing the central atom M", "Core levels of the products of the adsorption of HfCl4 on bare HfO₂, changing its form and face", "Core levels of the products of the adsorption of HfCl4 on amorphous HfO₂, changing how the surface is ended"], "slab": "The slab was cut from a glass that the learned potential PET-MAD-S 1.6 quenched from the melt, and that r²SCAN+rVV10 relaxed to zero stress. Its lower part is held, and carries three split water molecules. That potential placed the water, and annealed the slab, and r²SCAN+rVV10 then chose among several forms. Here its cell has 59 O, 29 Hf, 6 H and 4 Cl in all, on 1.19 nm², which makes 0.84 of the added species per nm². This is one patch of 1.2 nm² of one glass, whose sites differ from each other and from other patches'.", "definition": "A binding energy is the energy that takes one electron out of that atom's core shell, with the other electrons relaxed and the nuclei held, as in the main line of an X-ray photoelectron spectrum (XPS). It counts from the clean face's vacuum level, with the substrate's own lines held where they are on the clean face, as spectra are aligned in practice. A measured spectrum counts from the sample's Fermi level, and so lies several eV lower, so it's the distances between the lines here, the substrate's included, that compare with one. A shift is this line less the other, so that a positive one is a higher binding energy. Its initial-state part is the change in the depth of the shell's Kohn–Sham level without a hole, and its final-state part is the rest, which is negative where the hole is better screened. Satellites, multiplets and vibrations are left out.", "method": "Plane-wave PAW DFT in VASP 6.6.1, in r²SCAN, HSE06 and PBEsol, all on that one structure, with a cutoff of 450 eV, real-space projectors, Gaussian smearing of 0.05 eV, the Γ point, and the Coulomb kernel cut off across the vacuum. The PAW files are O, Hf_sv_GW, H and Cl_GW. Each energy is the difference of two self-consistent total energies, with and without the hole (ΔSCF). The hole is spherical and has no spin, and the rest of the core is frozen. The runs have no spin. The electron leaves the slab. Our own classical correction turns the thin slab, with a hole in every cell, into a thick solid with one hole. It treats the hole as a charge in a layered dielectric (after Komsa and Pasquarello, Phys. Rev. Lett. 110, 095505, 2013), whose permittivity is the slab's own answer to a field in r²SCAN. With a hole the bands' fillings are held, with few or no empty bands, so VASP's warnings of too few bands and of their order are expected. The energy is minimised until a step gains under 3 meV, or for at most 16 steps (twice, if those still gain over 30), in PBEsol from the ground state's orbitals, and then in each other functional from the last one's. That aims at the state which grows out of the ground state, though where the hole pulls an empty level down, electrons can drift into it. Charges are Bader's, from critic2, and count the hole's own. They're only a rough guide to a shift, since a hole makes its atom's basin swell, and the border between two atoms of one element moves easily. So a species' gain of Bader electrons overstates what the hole draws from the slab, most of all where its atom is bonded to the surface. A bond here is a distance within about 0.4 Å of the sum of two covalent radii.", "scale": "The calculation gives only differences, so each functional is made to match one measured line of each element, which no shift depends on: Hf 4f7/2 at 14.2 eV from the Fermi level in hafnium (as given by the X-Ray Data Booklet), with HSE06 made to match r²SCAN on HfCl4 gas instead; Cl 2p3/2 at 207.39 eV in HCl gas (as given by Beach, 1985); O 1s at 539.9 eV in H2O gas (as given by Ozaki et al., 2016). ", "known_errors": "Our lab check was on OH, water and small molecules on oxides, half of them on TiO₂. r²SCAN missed 14 measured shifts between two lines of one element in one sample by 0.30 eV on average, or 11% of their mean size (HSE06 by 0.31 eV and PBEsol by 0.29 eV), and by 1.1 at most, and had the right sign in 14 of the 14 of 0.2 eV or more. It missed 4 distances between lines of unlike elements by 0.34 eV on average, or 0.16% (HSE06 by 0.26 eV and PBEsol by 0.53 eV), and by 0.5 at most. That met our own marks. It had no case like this one, with such a species on this sort of substrate, so these values' errors may be larger. A transition metal's own line in a compound is less sure: r²SCAN missed 6 measured shifts of Ti, Cr, Fe and Co between gases by 0.45 eV on average, or 18% (HSE06 by 0.30 eV). The scale of Hf is set in a metallic crystal, and carries over to other materials less well. On such scales r²SCAN's binding energies of gases were off from measurements by -0.1 to +0.1 eV for Sn, -1.2 to -0.3 eV for Ti, -1.1 to -0.3 eV for Cr, +0.3 to +0.4 eV for Fe and +0.2 to +0.9 eV for Co (at most 0.3%), and no other element was tested. A distance between such a line and another element's has that error too, and shifts between like compounds should be surer. On the molecules by which we chose the PAW files, r²SCAN's shifts differed on average from those of all-electron PySCF, whose whole core relaxes, by 0.04 eV for Hf (2%; 3 molecules; 0.25 eV in the final-state part alone), 0.09 eV for Cl (3%; 7 molecules; 0.03 eV in the final-state part alone) and 0.03 eV for O (2%; 8 molecules; 0.05 eV in the final-state part alone). In tests on a few insulators and semiconductors, a line moved by 0.03 eV on average and 0.16 at most with the holes twice as far apart, at the same coverage (21 holes, in PBEsol); by 0.03 eV on average and 0.10 at most with a thicker slab (9 holes, in PBEsol); by 0.01 eV on average and 0.08 at most with a finer k-mesh (15 holes, in PBEsol); by 0.03 eV on average and 0.13 at most with a cutoff of 600 eV and exact projectors (9 holes, in r²SCAN). Between our thin slabs of one compound, the distance of the substrate's own lines from each other varies by up to about 0.4 eV (0.7 in SrTiO₃). No shift of a surface species from a free molecule was checked against measurements, and such a one also has the error of the face's vacuum level. The lines are for this coverage, and include the field of the species in the other cells. In three PBEsol tests outside metals, a quarter of the coverage moved a line by 0.14 to 0.37 eV, or 14 to 27% of the species' change to the vacuum level. A line also depends on its structure: bonds 0.02 Å shorter moved one molecule's Hf 4f by 0.22 eV.", "substrate": {"about": "Its own lines are of a hole on one atom near the clean slab's middle, which is only 5 Å under its outermost atoms, moved by their initial-state shifts to the mean of that element's atoms there.", "binding_energy_eV": {"Hf 4f7/2": {"r²SCAN": 21.77, "HSE06": 21.77, "PBEsol": 21.44}, "O 1s": {"r²SCAN": 535.61, "HSE06": 535.62, "PBEsol": 535.77}}, "standard_deviation_of_those_atoms'_levels_in_r²SCAN_eV": {"Hf": 0.26, "O": 0.36}, "electronic_permittivity_in_the_slab's_middle_in_r²SCAN": 4.4, "change_of_the_vacuum_level_from_the_clean_face's_in_r²SCAN_eV": 0.93}, "lines": [{"line": "Hf 4f7/2", "atom": "Hf1", "which_is": "Hf in Cl3Hf, bonded to 3 Cl, and to 2 O of the surface", "atoms_like_it_with_itself": 1, "bond_lengths_ang": {"Cl": [2.34, 2.35, 2.52], "surface O": [1.94, 2.15]}, "height_over_the_clean_face's_outermost_heavy_atom_ang": 0.7, "binding_energy_eV": {"r²SCAN": 22.33, "HSE06": 22.35, "PBEsol": 21.96}, "shifts": [{"from": "the substrate's own line", "eV": {"r²SCAN": 0.56, "HSE06": 0.58, "PBEsol": 0.51}, "initial-state_part_in_r²SCAN_eV": 0.44, "final-state_part_in_r²SCAN_eV": 0.12}, {"from": "free HfCl4's Hf bonded to 4 Cl", "eV": {"r²SCAN": -1.94, "HSE06": -1.92, "PBEsol": -1.93}, "initial-state_part_in_r²SCAN_eV": -0.81, "final-state_part_in_r²SCAN_eV": -1.13}], "in_r²SCAN": {"bader_charge_without_and_with_the_hole_e": [2.45, 2.5], "species'_gain_of_bader_electrons_with_the_hole": 0.41, "correction_for_the_hole's_images_already_included_eV": 2.77}}, {"line": "Cl 2p3/2", "atom": "Cl2", "which_is": "Cl, bonded to Hf of the surface", "atoms_like_it_with_itself": 1, "bond_lengths_ang": {"surface Hf": [2.39]}, "height_over_the_clean_face's_outermost_heavy_atom_ang": 0.4, "binding_energy_eV": {"r²SCAN": 203.12, "HSE06": 203.11, "PBEsol": 203.18}, "shifts": [{"from": "free HfCl4's Cl bonded to Hf", "eV": {"r²SCAN": -3.01, "HSE06": -3.04, "PBEsol": -2.96}, "initial-state_part_in_r²SCAN_eV": -1.73, "final-state_part_in_r²SCAN_eV": -1.28}], "in_r²SCAN": {"bader_charge_without_and_with_the_hole_e": [-0.66, 0.07], "species'_gain_of_bader_electrons_with_the_hole": 0.23, "correction_for_the_hole's_images_already_included_eV": 2.64}}, {"line": "Cl 2p3/2", "atom": "Cl3", "which_is": "Cl in Cl3Hf, bonded to Hf, and to Hf of the surface", "atoms_like_it_with_itself": 1, "bond_lengths_ang": {"Hf": [2.52], "surface Hf": [2.53]}, "height_over_the_clean_face's_outermost_heavy_atom_ang": 0.7, "binding_energy_eV": {"r²SCAN": 205.02, "HSE06": 205.07, "PBEsol": 205.02}, "shifts": [{"from": "free HfCl4's Cl bonded to Hf", "eV": {"r²SCAN": -1.11, "HSE06": -1.08, "PBEsol": -1.12}, "initial-state_part_in_r²SCAN_eV": 0.09, "final-state_part_in_r²SCAN_eV": -1.2}], "in_r²SCAN": {"bader_charge_without_and_with_the_hole_e": [-0.64, 0.06], "species'_gain_of_bader_electrons_with_the_hole": 0.22, "correction_for_the_hole's_images_already_included_eV": 2.72}}, {"line": "Cl 2p3/2", "atom": "Cl4", "which_is": "Cl in Cl3Hf, bonded to Hf", "atoms_like_it_with_itself": 1, "bond_lengths_ang": {"Hf": [2.35]}, "height_over_the_clean_face's_outermost_heavy_atom_ang": 2.7, "binding_energy_eV": {"r²SCAN": 203.75, "HSE06": 203.78, "PBEsol": 203.81}, "shifts": [{"from": "free HfCl4's Cl bonded to Hf", "eV": {"r²SCAN": -2.38, "HSE06": -2.37, "PBEsol": -2.33}, "initial-state_part_in_r²SCAN_eV": -1.37, "final-state_part_in_r²SCAN_eV": -1.01}], "in_r²SCAN": {"bader_charge_without_and_with_the_hole_e": [-0.62, 0.1], "species'_gain_of_bader_electrons_with_the_hole": 0.23, "correction_for_the_hole's_images_already_included_eV": 3.01}}, {"line": "Cl 2p3/2", "atom": "Cl5", "which_is": "Cl in Cl3Hf, bonded to Hf", "atoms_like_it_with_itself": 1, "bond_lengths_ang": {"Hf": [2.34]}, "height_over_the_clean_face's_outermost_heavy_atom_ang": 1.3, "binding_energy_eV": {"r²SCAN": 204.02, "HSE06": 204.05, "PBEsol": 204.05}, "shifts": [{"from": "free HfCl4's Cl bonded to Hf", "eV": {"r²SCAN": -2.1, "HSE06": -2.1, "PBEsol": -2.09}, "initial-state_part_in_r²SCAN_eV": -1.02, "final-state_part_in_r²SCAN_eV": -1.08}], "in_r²SCAN": {"bader_charge_without_and_with_the_hole_e": [-0.62, 0.1], "species'_gain_of_bader_electrons_with_the_hole": 0.2, "correction_for_the_hole's_images_already_included_eV": 2.84}}, {"line": "Hf 4f7/2", "atom": "Hf6", "which_is": "surface Hf bonded to 5 O, and to Cl of the species", "atoms_like_it_with_itself": 1, "bond_lengths_ang": {"O": [1.99, 2.06, 2.14, 2.17, 2.24], "species Cl": [2.39]}, "height_over_the_clean_face's_outermost_heavy_atom_ang": -1.9, "binding_energy_eV": {"r²SCAN": 21.62, "HSE06": 21.61, "PBEsol": 21.27}, "shifts": [{"from": "the substrate's own line", "eV": {"r²SCAN": -0.15, "HSE06": -0.17, "PBEsol": -0.17}, "initial-state_part_in_r²SCAN_eV": -0.15, "final-state_part_in_r²SCAN_eV": 0.0}], "in_r²SCAN": {"bader_charge_without_and_with_the_hole_e": [2.57, 2.68], "correction_for_the_hole's_images_already_included_eV": 2.46}}, {"line": "Hf 4f7/2", "atom": "Hf7", "which_is": "surface Hf bonded to 5 O, and to Cl of the species", "atoms_like_it_with_itself": 1, "bond_lengths_ang": {"O": [1.95, 2.05, 2.08, 2.18, 2.28], "species Cl": [2.53]}, "height_over_the_clean_face's_outermost_heavy_atom_ang": -1.7, "binding_energy_eV": {"r²SCAN": 22.05, "HSE06": 22.07, "PBEsol": 21.68}, "shifts": [{"from": "the substrate's own line", "eV": {"r²SCAN": 0.28, "HSE06": 0.29, "PBEsol": 0.24}, "initial-state_part_in_r²SCAN_eV": 0.29, "final-state_part_in_r²SCAN_eV": -0.01}], "in_r²SCAN": {"bader_charge_without_and_with_the_hole_e": [2.59, 2.71], "correction_for_the_hole's_images_already_included_eV": 2.48}}, {"line": "O 1s", "atom": "O8", "which_is": "surface O bonded to 2 Hf, and to Hf of the species", "atoms_like_it_with_itself": 1, "bond_lengths_ang": {"Hf": [2.18, 2.25], "species Hf": [1.94]}, "height_over_the_clean_face's_outermost_heavy_atom_ang": -0.5, "binding_energy_eV": {"r²SCAN": 536.0, "HSE06": 536.01, "PBEsol": 536.12}, "shifts": [{"from": "the substrate's own line", "eV": {"r²SCAN": 0.4, "HSE06": 0.39, "PBEsol": 0.34}, "initial-state_part_in_r²SCAN_eV": 0.34, "final-state_part_in_r²SCAN_eV": 0.06}], "in_r²SCAN": {"bader_charge_without_and_with_the_hole_e": [-1.28, -0.78], "correction_for_the_hole's_images_already_included_eV": 2.62}}, {"line": "O 1s", "atom": "O9", "which_is": "surface O bonded to 3 Hf, and to Hf of the species", "atoms_like_it_with_itself": 1, "bond_lengths_ang": {"Hf": [2.27, 2.28, 2.32], "species Hf": [2.15]}, "height_over_the_clean_face's_outermost_heavy_atom_ang": -1.2, "binding_energy_eV": {"r²SCAN": 536.0, "HSE06": 536.04, "PBEsol": 536.13}, "shifts": [{"from": "the substrate's own line", "eV": {"r²SCAN": 0.4, "HSE06": 0.42, "PBEsol": 0.35}, "initial-state_part_in_r²SCAN_eV": 0.48, "final-state_part_in_r²SCAN_eV": -0.08}], "in_r²SCAN": {"bader_charge_without_and_with_the_hole_e": [-1.37, -0.84], "correction_for_the_hole's_images_already_included_eV": 2.55}}], "agreement_of_the_functionals": {"shifts_whose_sign_they_agree_on": 10, "shifts_whose_sign_they_disagree_on": 0, "their_mean_span": "0.05 eV, or 4% of the shifts' mean size"}, "clean_face's_top_atoms'_binding_energies_in_r²SCAN_eV": ["O bonded to 3 Hf, 2.7 Å deep: 535.61", "Hf bonded to 5 O, 0.8 Å deep: 21.31", "Hf bonded to 5 O, 1.9 Å deep: 21.94", "O bonded to 2 Hf, 0.5 Å deep: 534.55", "O bonded to 2 Hf, 0.4 Å deep: 535.39", "Hf bonded to 6 O, 1.3 Å deep: 21.36", "Hf bonded to 6 O, 2.1 Å deep: 22.14", "Hf bonded to 7 O, 2.2 Å deep: 22.02", "O bonded to 4 Hf, 2.2 Å deep: 536.06"], "structure": {"about": "In Å, with z along the outward normal. The atoms with lines are numbered, and the rest of the species and the slab's nearest atoms follow.", "cell_ang": [[11.045, 0.0, 0.0], [-0.301, 10.819, 0.0], [0.0, 0.0, 24.0]], "atoms": ["Hf1 0.00 0.00 0.00", "Cl2 -0.40 4.06 -0.25", "Cl3 0.77 -2.40 0.05", "Cl4 1.19 0.30 2.00", "Cl5 -2.12 0.76 0.63", "Hf6 -0.32 4.47 -2.61", "Hf7 0.25 -2.75 -2.40", "O8 1.14 1.08 -1.14", "O9 -0.77 -0.79 -1.84", "O 1.72 -4.03 -2.45", "O 1.60 4.26 -3.09", "O 1.17 -1.35 -3.58", "O -0.62 2.45 -2.86", "O -0.88 -4.47 -2.07", "O -2.26 4.42 -3.57", "O -1.38 -2.60 -3.85", "Hf 0.46 0.66 -3.17", "O -0.14 5.40 -4.63", "Hf 2.82 2.53 -1.53", "Hf -2.70 -0.95 -3.04", "O 2.29 1.61 -3.29", "O -1.41 0.34 -4.11", "O -3.23 0.94 -2.41", "O 2.70 4.25 -0.59", "O -3.32 -2.72 -2.14", "Hf -2.81 6.46 -3.21", "Hf -2.50 2.34 -3.82", "Hf 1.81 5.26 -5.02", "O 4.43 1.48 -1.14", "O -1.21 2.79 -5.47", "Hf 2.98 5.56 -2.01", "Hf -1.65 4.76 -5.89"]}, "run_times": ["the ground state of a slab in VASP, in PBEsol and then r²SCAN and then HSE06, with its answer to a field (98 atoms): 2,118 s on 16 vCPUs (AMD EPYC).", "a core hole of a slab in VASP, in PBEsol and then r²SCAN and then HSE06, 9 runs (98 atoms): 911 to 1,533 s each on 16 vCPUs (AMD EPYC, Intel Xeon)."]}